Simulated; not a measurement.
{"formula": "La2MgRh3Sn4", "space_group": "P-4m2", "property": "orbital make-up of the electronic states", "method": {"name": "r²SCAN, with Löwdin's projections of the states", "program": "our DFT code", "known_error": "In our tests on 61 crystals, our DFT code and VASP agreed within 0.05 eV on a centre and 1 point on a share nine times in ten, but another choice of orbitals often changes a share by 10 to 60% of itself, and typically moves a centre by 0.1 eV, or by 0.3 for an early metal's d and 0.7 for a metal's p."}, "notes": ["Our DFT code projects the states on free atoms' orbitals, made orthogonal by Löwdin's method, and our own script averages over energy, so counts and shares are approximate.", "A shell's centre is the mean energy of the middle 80% of its filled states, over all its element's atoms, and its marks are the means around their 10% and 90% points. Its count includes its share of the bonds, so a formally empty shell has one too.", "Energies are from the Fermi level, and states are counted down to −12 eV, or −17 for La 5d, Sn 5s and Sn 5p. A shell may have gaps between its marks, so its centre is a mean and needn't be a level. Weight in a distant band can pull a mark far out, and the centre too.", "Densities of states are of both spins, and are converged to about 5%, except beside narrow peaks and in dips. Those at the Fermi level are averaged over about 0.1 eV, so beside a steep edge they take in its tail.", "The rest of the states lies in shells that aren't named, such as most elements' outer s, or in no orbital, as between the atoms. Most metals' empty p shells aren't projected on, so their neighbours' counts and shares take in part of that weight.", "The d shell of La is wide enough to take in part of the neighbours' states, so its weight in the filled states and at the Fermi level can be too high.", "The f shell of La is empty in the free atom, so its count is mixed in from other states, and its weight in the filled states and at the Fermi level depends much on the projection.", "These states are calculated without spin–orbit coupling, which would split Sn 5p."], "values": {"filled_shells": {"La 5d": {"electrons_per_atom": 2.1, "centre_eV": -2.07, "lower_mark_eV": -6.5, "upper_mark_eV": -0.3}, "La 4f": {"electrons_per_atom": 0.2, "centre_eV": -1.49, "lower_mark_eV": -4.2, "upper_mark_eV": -0.2}, "Rh 4d": {"electrons_per_atom": 8.5, "centre_eV": -2.17, "lower_mark_eV": -3.8, "upper_mark_eV": -0.8}, "Sn 5s": {"electrons_per_atom": 1.4, "centre_eV": -7.69, "lower_mark_eV": -9.2, "upper_mark_eV": -4.0}, "Sn 5p": {"electrons_per_atom": 2.8, "centre_eV": -2.69, "lower_mark_eV": -5.1, "upper_mark_eV": -0.5}}, "states_at_the_fermi_level_per_eV_per_atom": 0.63, "mean_states_per_eV_per_atom_in_ranges_from_the_fermi_level": {"−1.5 to 0 eV": 0.81, "−0.3 to 0 eV": 0.66, "0 to 0.3 eV": 0.53, "0 to 1.5 eV": 0.42}, "shares_at_the_fermi_level_percent": {"Rh 4d": 33, "Sn 5p": 32, "La 5d": 24, "La 4f": 3, "Sn 5s": 2, "the rest": 6}, "states_at_the_fermi_level_per_eV_per_atom_of_its_element": {"La 5d": 0.76, "La 4f": 0.092, "Rh 4d": 0.69, "Sn 5s": 0.028, "Sn 5p": 0.51}}, "structure": {"cell": {"a": 4.514, "c": 11.172}, "sites": [["La", "2g", 0, 0.5, 0.2597], ["Mg", "1a", 0, 0, 0], ["Rh", "1b", 0.5, 0.5, 0], ["Rh", "2g", 0, 0.5, 0.6239], ["Sn", "1c", 0.5, 0.5, 0.5], ["Sn", "1d", 0, 0, 0.5], ["Sn", "2g", 0, 0.5, 0.8568]], "relaxed_in": "r²SCAN", "starting_structure": "a calculated one from the Alexandria database"}, "ground_state": {"method": "r²SCAN", "program": "our DFT code", "energy_above_hull_meV_per_atom": 63, "magnetic_order": "none"}, "notes_on_the_results": {"notes": ["Within 1.5 eV of the Fermi level the density of states, per eV and atom and averaged over about 0.1 eV, is highest (0.97) at −1.45 eV. Within 1.5 eV of the Fermi level it is lowest (0.35) at +1.05 eV."]}, "run_times": {"this_property": ["Our DFT code, r²SCAN single point with density of states (10 atoms, 256 k-points, 1,350-point k-mesh for the density of states): 33 s on 16 vCPUs (AMD EPYC)."]}}